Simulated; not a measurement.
{"formula": "Li2SmErSe4", "space_group": "P2/m", "property": "relaxed structure and formation energy", "method": {"name": "r²SCAN", "program": "our DFT code", "known_error": "On compounds of trivalent lanthanides with 4f in the core in our tests, it missed measured volumes by 1.5% and five formation enthalpies by 0.1 eV per atom on average. Its competing phases and elements may have used any of our builds. Put on one zero, their energies agreed within 0.13 meV per atom in nine of ten, but about one magnetic run in fifty ended in another state."}, "notes": ["A learned potential took the relaxation's first steps, and DFT finished it. No distortion of lower symmetry was looked for, except any that an order of spins or orbitals brings, so the crystal may be unstable against one.", "The hull is built from a list of measured and predicted phases of these elements, in the same method. Most of those were relaxed by a learned potential and then loosely by DFT, which in a few left the potential's cell as it was.", "A label such as Li1 counts that element's sites, in the structure's order.", "The formation energy is relative to bcc Li, rhombohedral Sm, hcp Er (taken without spin, though weak 5d moments would lower that metal by about 20 meV per atom in r²SCAN with 4f frozen) and trigonal Se.", "Our list of phases has no other structure of this formula, so none was compared.", "Sm and Er are calculated as trivalent, with their 4f electrons held in the core, so those moments and levels are left out. Their PAW files are pslibrary's, regenerated with an added f projector that was set by agreement with VASP.", "Holding 4f in the core leaves false steps in formation energy from one lanthanide to the next. The energy above the hull mostly cancels these steps. A frozen 4f shell overstates the lanthanides' contraction. In our r²SCAN tests against measured cells, insulators' volumes were typically 2% too large with Pr or Nd and 1 to 2% too small with Dy to Tm, against 0.5% too large with Y, La or Lu. Sm's empty 4f level may really lie below the conduction band, and narrow the gap.", "The gap in r²SCAN is typically 20 to 30% too narrow, by our tests."], "structure": {"cell": {"a": 6.911, "b": 4.081, "c": 7.072, "beta": 109.93}, "sites": [["Li", "1a", 0, 0, 0], ["Li", "1f", 0, 0.5, 0.5], ["Sm", "1e", 0.5, 0.5, 0], ["Er", "1g", 0.5, 0, 0.5], ["Se", "2m", 0.2459, 0, 0.7418], ["Se", "2n", 0.2493, 0.5, 0.2564]], "relaxed_in": "r²SCAN", "before_relaxation": {"source": "a calculated one from the Alexandria database", "space_group": "P2/m", "cell": {"a": 6.919, "b": 4.098, "c": 7.096, "beta": 109.92}, "sites": [["Li", "1a", 0, 0, 0], ["Li", "1f", 0, 0.5, 0.5], ["Sm", "1e", 0.5, 0.5, 0], ["Er", "1g", 0.5, 0, 0.5], ["Se", "2m", 0.244, 0, 0.7417], ["Se", "2n", 0.2473, 0.5, 0.2557]]}}, "values": {"formation_energy_eV_per_atom": -1.948, "energy_above_hull_meV_per_atom": 4, "band_gap_eV": 1.88, "gap_is_direct": false, "least_direct_gap_eV": 1.89, "density_g_per_cm3": 5.73, "volume_Å3_per_atom": 23.44, "magnetic_order_without_4f_moments": "none", "dimensions_of_bonding": 3, "is_polar": false, "nearest_neighbours_Å": {"Li–Se": 2.82, "Er–Se": 2.84, "Sm–Se": 2.9}, "neighbours": {"Li1": "6 Se (4 at 2.88 and 2 at 2.89 Å) [LiSe₆ octahedron]", "Li2": "6 Se (2 at 2.82 and 4 at 2.83 Å) [LiSe₆ octahedron]", "Sm": "6 Se at 2.90 Å [SmSe₆ octahedron]", "Er": "6 Se (2 at 2.84 and 4 at 2.85 Å) [ErSe₆ octahedron]", "Se1": "3 Li (2 at 2.83 and 1 at 2.89 Å), 1 Er at 2.84 Å and 2 Sm at 2.90 Å", "Se2": "3 Li (1 at 2.82 and 2 at 2.88 Å), 2 Er at 2.85 Å and 1 Sm at 2.90 Å"}, "lowest_mixture_of_other_formulas": [{"formula": "LiErSe2", "space_group": "R-3m", "share_of_atoms": 0.5, "formation_energy_eV_per_atom": -1.961, "structure_is_from": "the Materials Project"}, {"formula": "LiSmSe2", "space_group": "R-3m", "share_of_atoms": 0.5, "formation_energy_eV_per_atom": -1.942, "structure_is_by_analogy": true}], "energy_above_that_mixture_meV_per_atom": 4}, "notes_on_the_results": {"notes": ["Through its 6 Se, Li1 shares edges with 6 Li, 4 Sm and 2 Er, and corners with 6 Er. Through its 6 Se, Li2 shares edges with 6 Li, 2 Sm and 4 Er, and corners with 6 Sm. Through its 6 Se, Sm shares edges with 6 Li, 2 Sm and 4 Er, and corners with 6 Li. Through its 6 Se, Er shares edges with 6 Li, 4 Sm and 2 Er, and corners with 6 Li.", "No moments survive from a start with parallel spins.", "The band gap is indirect, from Γ to the zone-boundary point k = (0.5, 0.5, −0.5). The least direct gap lies at Γ. Here k is in the reciprocal axes of the conventional cell."]}, "run_times": {"relaxation_and_ground_state": ["The learned potential PET-OMat, first guess at the structure, which DFT may not use (8 atoms): 14 s on 4 vCPUs (AMD EPYC).", "Our DFT code, r²SCAN single point, 2 runs (8 atoms): 13 s (54 k-points, spin-polarised) and 17 s (224 k-points) on 4 vCPUs (Intel Xeon).", "Our DFT code, r²SCAN relaxation (8 atoms, 54 k-points, 6 steps): 19 s on 4 vCPUs (Intel Xeon).", "Our DFT code, r²SCAN single point with band energies, 3 runs (8 atoms, 54 k-points): from 7 s (bands at 8 k-points) to 18 s (bands at 114 k-points) on 4 vCPUs (Intel Xeon), summing to 37 s.", "Together these used 6.7 vCPU-minutes."]}}